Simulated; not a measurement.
{"material": "amorphous Si₅₃C₄₇ at 2.259 g/cm³", "family": "covalent amorphous films", "design": {"base": "C", "second": "Si", "second_percent": 53, "third": null, "third_percent": 0, "fourth": null, "fourth_percent": 0, "packing": 88}, "nominal_atomic_percent": {"C": 47.0, "Si": 53.0}, "method": "One cell of this glass, which learned potentials quenched from the melt and DFT then relaxed. One cell's values scatter about the glass's. Springs hindered gas molecules from forming while it was hot, and where there is Si they also hinder any O from bonding to C or H. The density is an input. So fast a quench leaves far more dangling bonds than a real film has, and the composition may really crystallise or unmix. VASP then calculated the cells in r²SCAN+rVV10 at one k-point, without spin. A cell counts as relaxed if no force is over 0.15 eV/Å. A learned potential proposes how the ions follow a strain or a field, and directions in which it slides are pinned. That can leave one cell's modulus a fifth too high. The moduli are Voigt's averages, an upper bound. Neighbours are counted within 0.4 Å of the sum of their covalent radii but not across four-membered rings, and their means are over the atoms other than hydrogen. The mean bond length averages each kind of bond's median, and leaves out bonds to hydrogen. The formation energy is from the elements' crystals and molecules, whose runs had their own cutoff and k-meshes, with no correction. The electrons' responses are plain r²SCAN's. The spectrum is of independent electrons on a finer mesh, with the empty bands raised by HSE06's shift. The index is at 633 nm, from ε∞ in a finite field, with that spectrum's dispersion. A defect's absorption can pull a cell's index below √ε∞.", "check_against_measurements": {"summary": "Against measurements on deposited films, at their measured densities, this method's mean error, and its root-mean-square error in a change, were: Young's modulus 15% high and 31% (9 cases, and 4 with no value); index 31% high and 76% (10 cases, and 7 with no value); dielectric constant κ 4% low and 23% (13 cases, and 1 with no value). Over amorphous materials of all sorts, they were 1% high and 2% for 50 bond lengths, and 1% high and 13% for 53 coordination numbers. The index did no better than predicting no change. No formation energy or thermal conductivity was compared.", "properties": {"Young's modulus": {"bar": "missed, with an error in a change of 31%, against a bar of 22% and 143% for predicting no change", "least_change_taken_as_resolved": "37%"}, "dielectric constant κ": {"bar": "missed, with an error in a change of 23%, against a bar of 15% and 40% for predicting no change", "least_change_taken_as_resolved": "27%"}, "mean bond length": {"bar": "missed, with an error in a change of 2.7% among films, against a bar of 2% and 22% for predicting no change", "least_change_taken_as_resolved": "4%"}, "mean coordination number": {"bar": "missed, with an error in a change of 13% (15% among films), against a bar of 10% and 69% for predicting no change", "least_change_taken_as_resolved": "17%"}}, "failed": {"refractive index": "an error in a change of 76%, against a bar of 3.5% and 18% for predicting no change"}}, "atoms_in_the_cell": {"C": 47, "Si": 53}, "density_g_per_cm3": 2.259, "youngs_modulus_gpa": 149.474, "mean_coordination": 3.7, "mean_bond_length_angstrom": 1.958, "formation_energy_ev_per_atom": 0.411, "pressure_gpa": -10.173, "bulk_modulus_gpa": 68.248, "shear_modulus_gpa": 65.849, "hse06_gap_between_levels_at_gamma_ev": 0.391, "failures": ["It gave no response to a field. Its gap in r²SCAN is under 0.25 eV, which is too narrow for a finite field."], "structure_from_the_learned_potential": {"cubic_cell_side_angstrom": 11.47, "positions_angstrom": {"C": [[8.141, 5.234, 10.188], [5.439, 4.408, 8.514], [6.622, 1.542, 0.335], [4.645, 5.719, 2.763], [4.688, 9.517, 6.922], [6.998, 7.618, 1.703], [9.587, 8.133, 3.529], [1.663, 10.425, 0.799], [7.027, 8.595, 5.194], [9.146, 2.852, 4.971], [5.894, 11.321, 2.821], [9.155, 11.439, 3.646], [0.645, 10.042, 3.706], [10.086, 9.03, 6.052], [7.881, 2.297, 5.368], [2.118, 4.011, 3.641], [7.584, 10.072, 7.94], [4.729, 2.89, 2.637], [4.105, 8.788, 3.938], [2.18, 3.8, 0.917], [5.592, 10.617, 9.993], [2.372, 9.719, 11.254], [0.651, 6.462, 2.29], [0.247, 8.964, 9.12], [2.117, 1.311, 2.988], [7.341, 2.521, 0.011], [11.174, 5.72, 5.255], [2.797, 10.961, 8.937], [2.217, 6.871, 4.871], [5.971, 11.381, 4.478], [5.108, 6.302, 5.979], [4.262, 8.234, 0.911], [1.53, 7.798, 2.204], [10.884, 2.752, 2.294], [8.46, 6.025, 5.695], [8.553, 8.278, 10.396], [6.584, 7.175, 8.099], [1.494, 6.635, 10.942], [6.002, 9.126, 10.244], [3.747, 1.02, 0.363], [10.742, 8.611, 0.764], [6.601, 2.725, 5.867], [5.256, 6.094, 10.849], [7.387, 4.639, 1.71], [3.656, 1.889, 5.701], [3.417, 7.821, 9.05], [8.008, 10.438, 0.634]], "Si": [[9.564, 4.657, 5.394], [0.585, 9.424, 1.864], [7.318, 8.578, 9.025], [3.404, 4.316, 2.292], [4.392, 9.762, 2.312], [1.51, 0.863, 8.844], [4.769, 7.673, 7.555], [5.378, 9.608, 5.142], [5.326, 6.754, 1.301], [8.654, 11.252, 8.914], [4.676, 7.863, 10.515], [8.21, 6.237, 1.573], [10.321, 9.768, 4.233], [9.811, 7.214, 5.187], [10.339, 7.247, 2.053], [0.946, 5.269, 0.702], [10.454, 3.811, 0.946], [6.515, 5.67, 9.358], [11.392, 7.656, 10.59], [3.824, 11.051, 10.529], [5.578, 4.253, 6.728], [8.242, 4.065, 0.129], [4.108, 6.785, 4.416], [5.221, 1.323, 1.647], [7.86, 0.291, 5.007], [3.265, 2.482, 4.032], [7.234, 8.777, 0.198], [7.733, 10.73, 2.475], [7.717, 8.551, 3.346], [2.198, 0.87, 6.238], [5.779, 10.788, 7.93], [2.419, 6.216, 9.276], [0.225, 8.768, 7.188], [6.926, 6.899, 6.169], [5.938, 4.307, 2.676], [2.473, 7.92, 0.626], [0.906, 0.476, 4.2], [2.948, 2.679, 10.993], [9.255, 6.593, 10.587], [7.129, 0.002, 10.784], [2.137, 8.51, 3.893], [1.247, 2.867, 2.371], [2.13, 9.279, 9.41], [5.375, 1.285, 5.845], [1.104, 6.614, 6.474], [10.928, 10.734, 9.527], [8.267, 9.749, 6.246], [2.73, 0.129, 1.687], [9.547, 9.681, 11.271], [4.194, 4.632, 9.833], [1.127, 5.603, 3.993], [10.21, 1.685, 3.74], [2.953, 10.346, 7.16]]}}, "structure_relaxed_by_dft": {"cubic_cell_side_angstrom": 11.47, "positions_angstrom": {"C": [[8.127, 5.224, 10.086], [5.409, 4.452, 8.473], [6.625, 1.524, 0.363], [4.651, 5.723, 2.751], [4.683, 9.511, 6.923], [7.023, 7.6, 1.699], [9.603, 8.137, 3.572], [1.715, 10.373, 0.815], [7.035, 8.599, 5.196], [9.134, 2.864, 4.937], [5.883, 11.3, 2.812], [9.152, 11.436, 3.641], [0.674, 10.044, 3.714], [10.121, 9.036, 6.08], [7.86, 2.297, 5.344], [2.122, 4.011, 3.652], [7.609, 10.129, 7.957], [4.722, 2.884, 2.642], [4.103, 8.775, 3.946], [2.167, 3.796, 0.922], [5.592, 10.63, 9.982], [2.446, 9.751, 11.264], [0.637, 6.439, 2.31], [0.244, 8.952, 9.162], [2.135, 1.305, 2.998], [7.33, 2.514, 0.022], [11.184, 5.724, 5.302], [2.757, 10.951, 8.954], [2.233, 6.865, 4.904], [5.958, 11.368, 4.488], [5.123, 6.244, 5.979], [4.252, 8.223, 0.897], [1.522, 7.78, 2.233], [10.88, 2.736, 2.292], [8.486, 6.042, 5.723], [8.568, 8.284, 10.371], [6.589, 7.211, 8.081], [1.486, 6.632, 10.955], [5.991, 9.142, 10.237], [3.749, 1.03, 0.349], [10.705, 8.589, 0.791], [6.579, 2.72, 5.858], [5.26, 6.097, 10.828], [7.365, 4.615, 1.657], [3.657, 1.939, 5.725], [3.409, 7.814, 9.052], [8.009, 10.428, 0.623]], "Si": [[9.556, 4.651, 5.386], [0.564, 9.385, 1.868], [7.329, 8.615, 9.02], [3.395, 4.325, 2.292], [4.415, 9.736, 2.315], [1.455, 0.85, 8.873], [4.769, 7.678, 7.555], [5.384, 9.608, 5.149], [5.349, 6.727, 1.266], [8.643, 0.027, 8.8], [4.673, 7.861, 10.499], [8.259, 6.21, 1.568], [10.338, 9.766, 4.257], [9.844, 7.214, 5.229], [10.318, 7.215, 2.11], [0.932, 5.267, 0.721], [10.438, 3.794, 0.94], [6.501, 5.689, 9.306], [11.366, 7.645, 10.617], [3.832, 11.058, 10.518], [5.542, 4.274, 6.68], [8.228, 4.095, 0.05], [4.129, 6.775, 4.418], [5.207, 1.323, 1.65], [7.847, 0.305, 5.014], [3.276, 2.492, 4.035], [7.235, 8.771, 0.191], [7.748, 10.725, 2.466], [7.731, 8.539, 3.36], [2.209, 0.874, 6.253], [5.781, 10.818, 7.894], [2.387, 6.196, 9.241], [0.249, 8.764, 7.227], [6.943, 6.913, 6.168], [5.922, 4.294, 2.647], [2.469, 7.878, 0.653], [0.902, 0.484, 4.213], [2.957, 2.697, 10.991], [9.218, 6.583, 10.585], [7.171, 0.013, 10.742], [2.141, 8.505, 3.914], [1.253, 2.868, 2.384], [2.124, 9.247, 9.421], [5.36, 1.257, 5.861], [1.113, 6.602, 6.516], [10.904, 10.741, 9.518], [8.284, 9.771, 6.262], [2.75, 0.133, 1.702], [9.557, 9.675, 11.268], [4.193, 4.653, 9.823], [1.131, 5.601, 4.018], [10.194, 1.673, 3.761], [2.93, 10.324, 7.159]]}}, "run_times": ["melt and quenches on learned NEPs in LAMMPS, and an anneal on PET-MAD-S 1.6, 6 runs (100 atoms): 2,216 to 4,347 s each on 4 vCPUs (AMD EPYC, Intel Xeon).", "r²SCAN+rVV10 relaxation in VASP, 5 runs (100 atoms): 418 to 1,612 s each on 16 vCPUs (AMD EPYC, Intel Xeon).", "r²SCAN response to a field in VASP, with no result, 2 runs: 42 to 52 s each on 16 vCPUs (Intel Xeon).", "r²SCAN+rVV10 elastic constants in VASP, 5 runs (100 atoms): 700 to 1,112 s each on 16 vCPUs (AMD EPYC, Intel Xeon).", "HSE06 levels in VASP, 3 runs (100 atoms): 110 to 172 s each on 16 vCPUs (AMD EPYC).", "r²SCAN optical spectrum in VASP, 3 runs (100 atoms): 472 to 583 s each on 16 vCPUs (AMD EPYC).", "r²SCAN response to a field in VASP (100 atoms): 1,251 s on 16 vCPUs (Intel Xeon).", "r²SCAN response to a field in VASP (again, by damped steps, as the Born charges had missed their sum rule) (100 atoms): 10,129 s on 16 vCPUs (AMD EPYC).", "r²SCAN+rVV10 force constants in VASP (100 atoms): 728 s on 16 vCPUs (AMD EPYC)."]}